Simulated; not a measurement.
{"formula": "Sc3Co2Si3", "space_group": "Cmcm", "property": "Bader charges", "method": {"name": "r²SCAN, with Bader's analysis of the density", "program": "our DFT code", "known_error": "In our tests on over 100 crystals, our DFT code's and VASP's mean charges of an element differed by 0.01 e in the median, and by about 0.3 e at most, in perchlorates, where our DFT code's match a calculation with all the electrons."}, "notes": ["Sites are numbered by element in the order of the structure's list, and are given only where an element's atoms differ by 0.05 e or more.", "A Bader charge is not an oxidation state: in a salt it's usually smaller, and in an alloy it also counts how the atoms share the space.", "Our own script averages the atoms' charges, and gives any maximum of the density on a bond between two like atoms of a non-metal or metalloid to those atoms.", "Electrons between the atoms, as in an electride, count as an atom's unless the density has a maximum there.", "The remaining notes are on the crystal's structure and ground state.", "r²SCAN puts the magnetic metals Cr, Fe and Co too low in energy beside many of their compounds, so one that has been made can seem unstable, most of all where that element is among its competing phases.", "r²SCAN can give a metal moments that are too large, or that the real one lacks, and can choose the wrong order."], "caution": "The crystal's structure or ground state is in some doubt; see the notes after the results.", "values": {"mean_charges_e": {"Sc": 1.55, "Co": -0.86, "Si": -0.98}, "charges_of_unlike_sites_e": {"Si1": -1.61, "Si2": -0.66}, "mean_basin_volumes_Å3": {"Sc": 11.0, "Co": 15.9, "Si": 19.9}}, "structure": {"cell": {"a": 3.945, "b": 9.818, "c": 12.857}, "sites": [["Sc", "4c", 0, 0.1399, 0.25], ["Sc", "8f", 0, 0.419, 0.1121], ["Co", "8f", 0, 0.2874, 0.5843], ["Si", "4c", 0, 0.8346, 0.25], ["Si", "8f", 0, 0.1154, 0.0403]], "relaxed_in": "r²SCAN", "starting_structure": "a calculated one from the Materials Project"}, "ground_state": {"method": "r²SCAN", "program": "our DFT code", "energy_above_hull_meV_per_atom": 5, "magnetic_order": "antiferromagnetic", "kind_of_order_is_decided_in_this_method": false}, "notes_on_the_results": {"notes": ["The remaining notes are on the crystal's structure and ground state.", "The magnetic order is undecided, since the lowest states are too close to rank with confidence."]}, "run_times": {"this_property": ["Our DFT code, r²SCAN single point with Bader charges (32 atoms, 240 k-points, spin-polarised): 1.9 min on 16 vCPUs (Intel Xeon)."]}}